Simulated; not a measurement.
{"formula": "CdBe4Te5", "space_group": "I-4m2", "property": "surface energy and band edges", "of": {"face": "(1 0 0)", "termination": "CdBe4Te5, with CdBe4Te5 at 2.04 Å beneath it as cut"}, "method": {"name": "r²SCAN+rVV10 on a slab, with HSE06 for the band edges that are marked so", "program": "dft", "known_error": "In our tests on ten faces, ionisation energies were on average 0.4 eV off in HSE06 and 0.8 in r²SCAN, and up to 1.1 and 1.7 too low (MgO), and seven faces' affinities 0.3 and 0.4 eV off on average, and up to 0.9 and 1.2; the surface energy is untested."}, "notes": ["The band edges are the crystal's own, and leave out the face's states in the gap.", "The cut breaks 6.6 Be–Te (2.45 to 2.47 Å) and 1.7 Cd–Te (2.78 Å) bonds per nm², for the two new faces together.", "The slab is bare and stoichiometric. A learned potential (PET-OMat) chose its cut and starting positions, from which r²SCAN+rVV10 relaxed it, with its middle held. A reconstruction may have been missed.", "The remaining notes are on the crystal's structure and ground state.", "The gap in r²SCAN+rVV10 is typically 20 to 30% too narrow, by our tests.", "With spin–orbit coupling a gap in r²SCAN+rVV10 is usually too narrow, so it needn't be nearer the real one than the gap without."], "values": {"surface_energy_J_per_m2": 0.49, "ionisation_energy_eV": 5.25, "electron_affinity_eV": 3.16, "ionisation_energy_hse06_eV": 5.46, "electron_affinity_hse06_eV": 2.98, "gap_at_face_eV": 1.61, "filled_surface_states_above_valence_top_eV": 0.14, "empty_surface_states_below_conduction_bottom_eV": 0.34, "tensile_surface_stress_averaged_over_directions_N_per_m": 0.4, "outer_atoms_move_out_from_slab_middle_A": {"Be": {"least": -0.59, "greatest": -0.38}, "Te": {"least": 0.04, "greatest": 0.45}, "Cd": -0.42}}, "structure": {"cell": {"a": 4.074, "c": 29.612}, "sites": [["Cd", "2a", 0, 0, 0], ["Be", "4e", 0, 0, 0.2033], ["Be", "4e", 0, 0, 0.3905], ["Te", "2c", 0, 0.5, 0.25], ["Te", "4f", 0, 0.5, 0.0637], ["Te", "4f", 0, 0.5, 0.6565]], "relaxed_in": "r²SCAN+rVV10", "starting_structure": "a calculated one, made by putting other elements into a structure from the Materials Project or the Crystallography Open Database and relaxing it with the learned potential PET-OMat", "slab": {"atoms": 90, "thickness_A": 18.3, "surface_cell": {"a": 4.07, "b": 29.61, "gamma": 90.0}}}, "ground_state": {"method": "r²SCAN+rVV10", "program": "dft", "energy_above_hull_meV_per_atom": 34, "magnetic_order": "none"}, "notes_on_the_results": {"notes": ["The values leave out spin–orbit coupling, which takes the crystal's gap from 2.10 to 1.85 eV, and can move both band edges."]}, "run_times": {"this_property": ["The learned potential PET-OMat, first guess at the structure, which DFT may not use (10 atoms): 21 s on 4 vCPUs (AMD EPYC).", "The learned potential PET-OMat, screening and relaxations of candidate slabs, 4 runs (at most 128 atoms): from 35 s (1 face) to 6.8 min (14 faces) on 16 vCPUs, summing to 10 min.", "r²SCAN+rVV10 relaxation in a fixed cell (50 atoms, 3 k-points, cell with vacuum, 4 steps): 2.4 min on 4 vCPUs (Intel Xeon Platinum 8488C).", "r²SCAN+rVV10 relaxation in a fixed cell (80 atoms, 3 k-points, cell with vacuum, 5 steps): 53 s on 16 vCPUs (AMD EPYC).", "r²SCAN+rVV10 single point, 7 runs: from 10 s (10 atoms, 60 k-points) to 2.0 min (10 atoms, 952 k-points) on 4 vCPUs, summing to 5.3 min.", "r²SCAN+rVV10 single point, 2 runs (cell with vacuum): 45 s (80 atoms, 4 k-points) and 2.5 min (50 atoms, 56 k-points) on 16 vCPUs (AMD EPYC).", "r²SCAN+rVV10 single point with band energies, 3 runs (cell with vacuum): from 49 s (40 atoms, 16 k-points, bands at 28 k-points) to 3.5 min (90 atoms, 5 k-points, bands at 15 k-points) on 16 vCPUs (AMD EPYC), summing to 6.3 min.", "r²SCAN+rVV10 single point with band energies (10 atoms, 49 k-points, bands at 1 k-point): 8 s on 4 vCPUs (AMD EPYC).", "HSE06 single point with band energies (10 atoms, 49 k-points, bands at 3 k-points): 20 s on 16 vCPUs (AMD EPYC).", "r²SCAN+rVV10 single point, 7 runs (cell with vacuum): from 17 s (50 atoms, 3 k-points) to 2.2 min (50 atoms, 56 k-points) on 16 vCPUs (AMD EPYC), summing to 5.0 min.", "r²SCAN+rVV10 single point, 2 runs (20 atoms, cell with vacuum): 16 s (9 k-points) and 36 s (16 k-points) on 4 vCPUs (AMD EPYC).", "HSE06 single point, 3 runs (cell with vacuum): from 28 s (20 atoms, 9 k-points) to 2.8 min (60 atoms, 3 k-points) on 16 vCPUs (AMD EPYC), summing to 5.7 min.", "r²SCAN+rVV10 relaxation in a fixed cell, 4 runs (cell with vacuum): from 15 s (20 atoms, 9 k-points, 6 steps) to 80 s (90 atoms, 4 k-points, 5 steps) on 16 vCPUs (AMD EPYC), summing to 2.8 min.", "r²SCAN+rVV10 single point with band energies (10 atoms, 25 k-points, bands at 1 k-point): 7 s on 4 vCPUs (Intel Xeon 6975P-C).", "Together these used 9.8 vCPU-hours.", "These runs were for 5 cuts of its faces together."]}}